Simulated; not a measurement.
{"formula": "BaPdV2O8", "space_group": "P-3", "property": "Bader charges", "method": {"name": "r²SCAN, with Bader's analysis of the density", "program": "our DFT code", "known_error": "In our tests on over 100 crystals, our DFT code's and VASP's mean charges of an element differed by 0.01 e in the median, and by about 0.3 e at most, in perchlorates, where our DFT code's match a calculation with all the electrons."}, "notes": ["A Bader charge is not an oxidation state: in a salt it's usually smaller, and in an alloy it also counts how the atoms share the space.", "Our own script averages the atoms' charges, and gives any maximum of the density on a bond between two like atoms of a non-metal or metalloid to those atoms.", "The remaining notes are on the crystal's structure and ground state.", "In our tests on thirteen oxides of pentavalent V, the gap in r²SCAN was from 13% narrower than the measured one to 30% wider, and more often wider."], "values": {"mean_charges_e": {"Ba": 1.69, "Pd": 1.65, "V": 2.24, "O": -0.98}, "mean_basin_volumes_Å3": {"Ba": 23.9, "Pd": 10.5, "V": 7.7, "O": 15.0}}, "structure": {"cell": {"a": 5.148, "c": 7.414}, "sites": [["Ba", "1a", 0, 0, 0], ["Pd", "1b", 0, 0, 0.5], ["V", "2d", "1/3", "2/3", 0.2785], ["O", "2d", "1/3", "2/3", 0.0553], ["O", "6g", 0.0368, 0.3176, 0.3366]], "relaxed_in": "r²SCAN", "starting_structure": "a calculated one from the Alexandria database"}, "ground_state": {"method": "r²SCAN", "program": "our DFT code", "energy_above_hull_meV_per_atom": 23, "magnetic_order": "none"}, "run_times": {"this_property": ["Our DFT code, r²SCAN single point with Bader charges (12 atoms, 245 k-points): 13 s on 4 vCPUs (AMD EPYC)."]}}